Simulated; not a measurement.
{"formula": "Ba5OS4", "space_group": "I4", "property": "Bader charges", "method": {"name": "r²SCAN+rVV10, with Bader's analysis of the density", "program": "our DFT code", "known_error": "In our tests on over 100 crystals, our DFT code's and VASP's mean charges of an element differed by 0.01 e in the median, and by about 0.3 e at most, in perchlorates, where our DFT code's match a calculation with all the electrons."}, "notes": ["A Bader charge is not an oxidation state: in a salt it's usually smaller, and in an alloy it also counts how the atoms share the space.", "Our own script averages the atoms' charges, and gives any maximum of the density on a bond between two like atoms of a non-metal or metalloid to those atoms.", "The remaining notes are on the crystal's structure and ground state.", "The gap in r²SCAN+rVV10 is typically 20 to 30% too narrow, by our tests."], "values": {"mean_charges_e": {"Ba": 1.46, "O": -1.48, "S": -1.45}, "mean_basin_volumes_Å3": {"Ba": 27.6, "O": 21.9, "S": 36.2}}, "structure": {"cell": {"a": 9.801, "c": 6.342}, "sites": [["Ba", "2a", 0, 0, 0], ["Ba", "8c", 0.0901, 0.2789, 0.4544], ["O", "2a", 0, 0, 0.4013], ["S", "8c", 0.0945, 0.3002, 0.9507]], "relaxed_in": "r²SCAN+rVV10", "starting_structure": "a calculated one from the Alexandria database"}, "ground_state": {"method": "r²SCAN+rVV10", "program": "our DFT code", "energy_above_hull_meV_per_atom": 62, "magnetic_order": "none"}, "run_times": {"this_property": ["Our DFT code, r²SCAN+rVV10 single point with Bader charges (10 atoms, 160 k-points): 37 s on 4 vCPUs (AMD EPYC)."]}}